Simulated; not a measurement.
{"formula": "KCuP2O6", "space_group": "C2/c", "property": "Bader charges", "method": {"name": "r²SCAN, with Bader's analysis of the density", "program": "our DFT code", "known_error": "In our tests on over 100 crystals, our DFT code's and VASP's mean charges of an element differed by 0.01 e in the median, and by about 0.3 e at most, in perchlorates, where our DFT code's match a calculation with all the electrons."}, "notes": ["Sites are numbered by element in the order of the structure's list, and are given only where an element's atoms differ by 0.05 e or more.", "A Bader charge is not an oxidation state: in a salt it's usually smaller, and in an alloy it also counts how the atoms share the space.", "Our own script averages the atoms' charges, and gives any maximum of the density on a bond between two like atoms of a non-metal or metalloid to those atoms.", "The remaining notes are on the crystal's structure and ground state.", "r²SCAN binds monovalent Cu in oxides too weakly against divalent Cu and the metal, by about 0.1 eV for each Cu atom in our test against measurement. So it makes Cu₂O unstable against CuO and Cu, though the real one is stable.", "r²SCAN puts Cu's and Ag's filled d levels too high, so such a compound's gap is typically 0.8 to 1.5 eV too narrow, and can close."], "values": {"mean_charges_e": {"K": 0.89, "Cu": 0.72, "P": 3.85, "O": -1.55}, "charges_of_unlike_sites_e": {"O1": -1.49, "O2": -1.55, "O3": -1.62}, "mean_basin_volumes_Å3": {"K": 19.6, "Cu": 17.6, "P": 3.0, "O": 16.4}}, "structure": {"cell": {"a": 10.545, "b": 11.883, "c": 4.656, "beta": 99.09}, "sites": [["K", "4e", 0, 0.1222, 0.25], ["Cu", "4e", 0, 0.6755, 0.25], ["P", "8f", 0.2106, 0.4253, 0.1751], ["O", "8f", 0.1248, 0.3271, 0.0761], ["O", "8f", 0.1486, 0.0882, 0.7876], ["O", "8f", 0.1647, 0.4673, 0.4703]], "relaxed_in": "r²SCAN", "starting_structure": "a calculated one from the Alexandria database"}, "ground_state": {"method": "r²SCAN", "program": "our DFT code", "energy_above_hull_meV_per_atom": 62, "magnetic_order": "none"}, "run_times": {"this_property": ["Our DFT code, r²SCAN single point with Bader charges (20 atoms, 144 k-points): 20 s on 16 vCPUs (Intel Xeon)."]}}